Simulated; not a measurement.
{"formula": "Cu2InAlTe4", "space_group": "I-42m", "property": "relaxed structure and formation energy", "method": {"name": "r²SCAN+rVV10", "program": "dft", "known_error": "On compounds with a large volume per atom in our tests, it missed measured formation enthalpies by 0.06 eV per atom and volumes by 1.7% on average. Its competing phases and elements may have used one too. Put on one zero, their energies agreed within 0.13 meV per atom in nine of ten, but about one magnetic run in fifty ended in another state."}, "notes": ["A learned potential took the relaxation's first steps, and DFT finished it. No distortion of lower symmetry was looked for, except any that an order of spins or orbitals brings, so the crystal may be unstable against one.", "The values with spin–orbit coupling rest on a further run, with no atom moved. All the others leave it out.", "The hull is built from a list of measured and predicted phases of these elements, in the same method. Most of those were relaxed by a learned potential and then loosely by DFT, which in a few left the potential's cell as it was.", "In our tests the cohesive energies of 22 transition metals missed by 0.4 eV per atom on average, and a compound carries its elements' errors in proportion.", "The formation energy is relative to fcc Cu, fcc In, fcc Al and trigonal Te.", "Our list of phases has no other structure of this formula, so none was compared.", "r²SCAN+rVV10 puts Cu's and Ag's filled d levels too high, so such a compound's gap is typically 0.6 to 1.1 eV too narrow, and can close.", "With spin–orbit coupling a gap in r²SCAN+rVV10 is usually too narrow, so it needn't be nearer the real one than the gap without."], "caution": "Some of these results are doubtful; see the notes after them.", "structure": {"cell": {"a": 6.1, "c": 12.197}, "sites": [["Cu", "4d", 0, 0.5, 0.25], ["In", "2a", 0, 0, 0], ["Al", "2b", 0, 0, 0.5], ["Te", "8i", 0.2372, 0.2372, 0.3638]], "relaxed_in": "r²SCAN+rVV10", "before_relaxation": {"source": "a calculated one from the Alexandria database", "space_group": "I-42m", "cell": {"a": 6.193, "c": 12.343}, "sites": [["Cu", "4d", 0, 0.5, 0.25], ["In", "2a", 0, 0, 0], ["Al", "2b", 0, 0, 0.5], ["Te", "8i", 0.2365, 0.2365, 0.3635]]}}, "values": {"formation_energy_eV_per_atom": -0.362, "energy_above_hull_meV_per_atom": 3, "cohesive_energy_eV_per_atom": 3.45, "band_gap_eV": 0.65, "gap_is_direct": false, "least_direct_gap_eV": 0.66, "density_g_per_cm3": 5.7, "volume_Å3_per_atom": 28.37, "magnetic_order": "none", "formation_energy_with_spin_orbit_eV_per_atom": -0.353, "band_gap_with_spin_orbit_eV": 0.49, "least_direct_gap_with_spin_orbit_eV": 0.5, "dimensions_of_bonding": 3, "is_polar": false, "nearest_neighbours_Å": {"Cu–Te": 2.57, "Al–Te": 2.64, "In–Te": 2.81}, "neighbours": {"Cu": "4 Te at 2.57 Å [CuTe₄ tetrahedron, angles 107 to 115°]", "In": "4 Te at 2.81 Å [InTe₄ tetrahedron]", "Al": "4 Te at 2.64 Å [AlTe₄ tetrahedron, angles 102 to 113°]", "Te": "2 Cu at 2.57 Å, 1 Al at 2.64 Å and 1 In at 2.81 Å"}, "lowest_mixture_of_other_formulas": [{"formula": "CuAlTe2", "space_group": "I-42d", "share_of_atoms": 0.5, "formation_energy_eV_per_atom": -0.398, "structure_is_from": "the Materials Project"}, {"formula": "CuInTe2", "space_group": "I-42d", "share_of_atoms": 0.5, "formation_energy_eV_per_atom": -0.333, "structure_is_from": "the Materials Project"}], "energy_above_that_mixture_meV_per_atom": 3}, "notes_on_the_results": {"notes": ["With a gap as narrow as this crystal's, r²SCAN+rVV10 can put the wrong valley lowest, as it does in Ge.", "Through its 4 Te, Cu shares corners with 4 Cu (Cu–Te–Cu 114°), 4 In and 4 Al. Through its 4 Te, In shares corners with 8 Cu and 4 Al. Through its 4 Te, Al shares corners with 8 Cu and 4 In.", "No moments survive from a start with parallel spins.", "The band gap is indirect, from Γ to the zone-boundary point k = (0.5, 0.5, 0). The least direct gap lies at Γ. Here k is in the reciprocal axes of the conventional cell."]}, "run_times": {"relaxation_and_ground_state": ["The learned potential PET-MAD, first guess at the structure, which DFT may not use (8 atoms): 13 s on 4 vCPUs (AMD EPYC).", "r²SCAN+rVV10 single point, 4 runs (8 atoms): from 10 s (75 k-points) to 16 s (200 k-points) on 4 vCPUs (AMD EPYC), summing to 54 s.", "r²SCAN+rVV10 relaxation (8 atoms, 75 k-points, 5 steps): 14 s on 4 vCPUs (AMD EPYC).", "r²SCAN+rVV10 single point with band energies, 2 runs (8 atoms, 5×5×5 k-mesh): 13 s (bands at 7 k-points) and 21 s (bands at 70 k-points) on 4 vCPUs (AMD EPYC).", "r²SCAN+rVV10+SOC single point with band energies, 2 runs (8 atoms, 75 k-points): 21 s (bands at 8 k-points) and 23 s (with a search for the band edges over many further k-points) on 16 vCPUs (AMD EPYC).", "Together these used 19 vCPU-minutes."]}}